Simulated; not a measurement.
{"series": "dissociative adsorption, as the face changes (reaction: AlCl₃(g) → AlCl₂* + Cl*; crystal: GaN; cover of the other sites: none)", "what_changes": "the face", "about": "These values are gathered from the members' own records, and the series may have further members that aren't given here. A pair of members is compared in the methods that have both. The methods disagree on it if two put it in opposite orders, each by more than any stated margin, and it's otherwise too close to tell if one is within that margin. Signs are counted likewise. A percentage is null where the mean size is within the margin. Agreement between methods doesn't show that they're right.", "quantities": [{"quantity": "the adsorption energy, in eV", "methods_and_checks": ["Plane-wave PAW DFT on slabs in the DFT code, with no zero-point terms. A learned potential proposed the structures, r²SCAN+rVV10 converged them, and any other method is a single point on those. This sort of step missed our check against measurements. Against 3 measured activation energies of hydrides' and HCl's sticking on Si(001) and Ge(001), with zero-point terms added and the lowest of our mechanisms for each, r²SCAN+rVV10 was off by 0.33 eV on average (98% of their mean size), and too low in each. On the same structures the error was 0.26 eV (77%) in HSE06-D3(BJ), 0.21 eV (62%) in rev-vdW-DF2, 0.19 eV (57%) in RPBE. An apparent activation energy of sticking is only a rough measure of the saddle's energy from the gas. RPBE has no dispersion term, so can put a state that dispersion binds, as it does a large adsorbed molecule, far too high. The methods' agreement is therefore also counted without it."], "members": [{"member": "(000-1)-2×2 with metal adatoms, at an adatom and the nearest rest atom (bare Ga and bare N)", "r²SCAN+rVV10": -4.48, "HSE06-D3(BJ)": -4.94, "rev-vdW-DF2": -3.99, "RPBE": -2.97, "ωB97M-V": -4.9}, {"member": "(0001)-2×2 with metal adatoms, at an adatom and the nearest rest atom (bare Ga and bare Ga)", "note": "Its own record lists a doubt. In its lowest product a bond of the surface's own has opened. In its lowest product a fragment is also bonded to a further atom of the surface, and other members may have missed such a form.", "r²SCAN+rVV10": -2.45, "HSE06-D3(BJ)": -2.81, "rev-vdW-DF2": -2.19, "RPBE": -1.24}, {"member": "(10-10), at two bonded surface atoms (bare Ga and bare N)", "note": "Its own record lists a doubt. In its lowest product a fragment is also bonded to a further atom of the surface, and other members may have missed such a form. Its reaction energy is for the product in which AlCl₂ goes to the N atom and Cl to the Ga atom, and its other values are for a path on which AlCl₂ goes to the Ga atom and Cl to the N atom.", "r²SCAN+rVV10": -3.42, "HSE06-D3(BJ)": -3.7, "rev-vdW-DF2": -3.05, "RPBE": -2.01}], "agreement": {"margin": 0.03, "all methods but RPBE": {"on_each_member's_sign": {"agree": 3, "disagree": 0}, "on_each_pair's_order": {"agree": 3, "disagree": 0}}, "all methods": {"on_each_member's_sign": {"agree": 3, "disagree": 0}, "on_each_pair's_order": {"agree": 3, "disagree": 0}}, "HSE06-D3(BJ) against r²SCAN+rVV10": {"on_each_member's_sign": {"agree": 3, "disagree": 0}, "on_each_pair's_order": {"agree": 3, "disagree": 0}, "mean_difference": -0.367, "mean_absolute_difference_as_percent_of_the_mean_size": 10.6, "mean_absolute_difference_in_changes_between_members_as_percent_of_their_mean_size": 8.9}, "rev-vdW-DF2 against r²SCAN+rVV10": {"on_each_member's_sign": {"agree": 3, "disagree": 0}, "on_each_pair's_order": {"agree": 3, "disagree": 0}, "mean_difference": 0.373, "mean_absolute_difference_as_percent_of_the_mean_size": 10.8, "mean_absolute_difference_in_changes_between_members_as_percent_of_their_mean_size": 11.3}, "RPBE against r²SCAN+rVV10": {"on_each_member's_sign": {"agree": 3, "disagree": 0}, "on_each_pair's_order": {"agree": 3, "disagree": 0}, "mean_difference": 1.38, "mean_absolute_difference_as_percent_of_the_mean_size": 39.9, "mean_absolute_difference_in_changes_between_members_as_percent_of_their_mean_size": 14.8}}}, {"quantity": "the reaction energy, in eV", "methods_and_checks": ["Plane-wave PAW DFT on slabs in the DFT code, with no zero-point terms. A learned potential proposed the structures, r²SCAN+rVV10 converged them, and any other method is a single point on those. This sort of step missed our check against measurements. Against 3 measured activation energies of hydrides' and HCl's sticking on Si(001) and Ge(001), with zero-point terms added and the lowest of our mechanisms for each, r²SCAN+rVV10 was off by 0.33 eV on average (98% of their mean size), and too low in each. On the same structures the error was 0.26 eV (77%) in HSE06-D3(BJ), 0.21 eV (62%) in rev-vdW-DF2, 0.19 eV (57%) in RPBE. An apparent activation energy of sticking is only a rough measure of the saddle's energy from the gas. RPBE has no dispersion term, so can put a state that dispersion binds, as it does a large adsorbed molecule, far too high. The methods' agreement is therefore also counted without it."], "members": [{"member": "(000-1)-2×2 with metal adatoms, at an adatom and the nearest rest atom (bare Ga and bare N)", "r²SCAN+rVV10": -4.89, "HSE06-D3(BJ)": -5.54, "rev-vdW-DF2": -4.31, "RPBE": -3.59, "ωB97M-V": -5.5}, {"member": "(0001)-2×2 with metal adatoms, at an adatom and the nearest rest atom (bare Ga and bare Ga)", "note": "Its own record says why its value may be off, so it's left out here."}, {"member": "(10-10), at two bonded surface atoms (bare Ga and bare N)", "note": "Its own record lists a doubt. In its lowest product a fragment is also bonded to a further atom of the surface, and other members may have missed such a form. Its reaction energy is for the product in which AlCl₂ goes to the N atom and Cl to the Ga atom, and its other values are for a path on which AlCl₂ goes to the Ga atom and Cl to the N atom.", "r²SCAN+rVV10": -3.56, "HSE06-D3(BJ)": -3.86, "rev-vdW-DF2": -3.21, "RPBE": -2.11}], "agreement": {"margin": 0.03, "all methods but RPBE": {"on_each_member's_sign": {"agree": 2, "disagree": 0}, "on_each_pair's_order": {"agree": 1, "disagree": 0}}, "all methods": {"on_each_member's_sign": {"agree": 2, "disagree": 0}, "on_each_pair's_order": {"agree": 1, "disagree": 0}}, "HSE06-D3(BJ) against r²SCAN+rVV10": {"on_each_member's_sign": {"agree": 2, "disagree": 0}, "on_each_pair's_order": {"agree": 1, "disagree": 0}, "mean_difference": -0.475, "mean_absolute_difference_as_percent_of_the_mean_size": 11.2, "mean_absolute_difference_in_changes_between_members_as_percent_of_their_mean_size": 26.3}, "rev-vdW-DF2 against r²SCAN+rVV10": {"on_each_member's_sign": {"agree": 2, "disagree": 0}, "on_each_pair's_order": {"agree": 1, "disagree": 0}, "mean_difference": 0.465, "mean_absolute_difference_as_percent_of_the_mean_size": 11.0, "mean_absolute_difference_in_changes_between_members_as_percent_of_their_mean_size": 17.3}, "RPBE against r²SCAN+rVV10": {"on_each_member's_sign": {"agree": 2, "disagree": 0}, "on_each_pair's_order": {"agree": 1, "disagree": 0}, "mean_difference": 1.38, "mean_absolute_difference_as_percent_of_the_mean_size": 32.5, "mean_absolute_difference_in_changes_between_members_as_percent_of_their_mean_size": 11.3}}}]}